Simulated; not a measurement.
{"formula": "Rb2S2O3·H2O", "space_group": "C2/m", "property": "lattice thermal conductivity", "of": {"temperature_K": 300}, "method": {"name": "harmonic phonons by finite displacements in r²SCAN", "program": "Our DFT code for the forces and phonopy 4.13 for the interpolation, with our own scripts for the force constants and sums", "known_error": "In our tests of r²SCAN, 11 of 136 crystals with a measured structure had an imaginary mode, and in 7 crystals whose lowest mode was at 20i to 73i cm⁻¹, VASP's lay within 9 cm⁻¹ of it."}, "notes": ["Wavevectors q are in the reciprocal axes of the conventional cell.", "The remaining notes are on the crystal's structure and ground state.", "The gap in r²SCAN is typically 20 to 30% too narrow, by our tests."], "caution": "Some of these results are doubtful; see the notes after them.", "structure": {"cell": {"a": 10.313, "b": 5.938, "c": 11.871, "beta": 114.82}, "sites": [["Rb", "4i", 0.1316, 0, 0.4281], ["Rb", "4i", 0.3277, 0, 0.8301], ["H", "4i", -0.0526, 0, 0.0878], ["H", "4i", 0.1136, 0, 0.1342], ["S", "4i", 0.3193, 0, 0.1246], ["S", "4i", 0.4113, 0, 0.3149], ["O", "4i", 0.0358, 0, 0.1617], ["O", "4i", 0.4324, 0, 0.6432], ["O", "8j", 0.1369, 0.2953, 0.6432]], "relaxed_in": "r²SCAN", "starting_structure": "a calculated one from the Materials Project"}, "values": {"conductivity_W_per_m_K": null}, "ground_state": {"method": "r²SCAN", "program": "our DFT code", "energy_above_hull_meV_per_atom": 44, "magnetic_order": "none"}, "notes_on_the_results": {"notes": ["No conductivity was calculated, since the Boltzmann equation needs every phonon to be real.", "There are imaginary modes at 6 of the 6 wavevectors that were calculated. The lowest calculated mode is 148i cm⁻¹ at the zone-boundary point q = (1, 0, 0). It has 75% of its kinetic energy on H and 17% on S, and moves the atoms mostly along b. H moves furthest. So the crystal would distort at 0 K, unless zero-point motion prevents it. Heat can make such a structure stable, which harmonic phonons can't show.", "The remaining notes are on the crystal's structure and ground state.", "The crystal's relaxation moved far from the starting structure."]}, "run_times": {"this_property": ["Our DFT code, r²SCAN single point, 39 runs (20 atoms, 32 k-points): 12 to 20 s each on 4 vCPUs (AMD EPYC), summing to 11 min.", "Our DFT code, r²SCAN single point, 117 runs (40 atoms, 16 k-points): 8 to 22 s each on 16 vCPUs, summing to 26 min.", "Our DFT code, r²SCAN DFPT permittivity and Born charges with their ground state (20 atoms, 32 k-points, further k-points of its own for the field's response): 14 s on 16 vCPUs (AMD EPYC).", "phonopy, phonon spectrum and thermal properties from given force constants (20 atoms): 10 s on 4 vCPUs (AMD EPYC).", "phonopy, phonon density of states from given force constants (20 atoms): 4 s on 4 vCPUs (AMD EPYC).", "Together these used 7.7 vCPU-hours."]}}